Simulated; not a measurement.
{"formula": "CoP3", "space_group": "Im-3", "property": "relaxed structure and ground state", "method": {"name": "r²SCAN", "program": "dft", "in_general": "The crystal is relaxed with density functional theory in a plane-wave PAW code, using r²SCAN, a meta-GGA functional, with spin. DFT starts from a learned potential's guess (PET-MAD or PET-OMat) where that lies near the starting structure, and from the starting structure too where the guess goes far. A few collinear magnetic orders are tried wherever a moment survives, and the relaxation keeps the starting symmetry unless such an order lowers it. All this is at 0 K, for perfectly ordered crystals, without zero-point energy, spin–orbit coupling, a Hubbard U or long-range dispersion forces.", "caveats": ["r²SCAN puts the magnetic metals Cr, Fe and Co too low in energy beside many of their compounds, so one that has been made can seem unstable, most of all where that element is among its competing phases. In our tests, the formation energies of CoSb, Co₂P, Zr₂Co, HfCo₂, FeGe, FeSi and Cr₃Si lay about 0.1 to 0.2 eV per atom above measured ones, but those of Pt's alloys with Cr or Fe (CrPt₃, FePt, FePt₃ and Fe₃Pt) lay about as far below."]}, "notes": ["r²SCAN puts the magnetic metals Cr, Fe and Co too low in energy beside many of their compounds, so one that has been made can seem unstable, most of all where that element is among its competing phases. In our tests, the formation energies of CoSb, Co₂P, Zr₂Co, HfCo₂, FeGe, FeSi and Cr₃Si lay about 0.1 to 0.2 eV per atom above measured ones, but those of Pt's alloys with Cr or Fe (CrPt₃, FePt, FePt₃ and Fe₃Pt) lay about as far below."], "structure": {"cell": {"a": 7.69}, "sites": [["Co", "8c", 0.25, 0.25, 0.25], ["P", "24g", 0, 0.1455, 0.3479]], "relaxed_in": "r²SCAN", "starting_structure": "a measured one from the Crystallography Open Database", "before_relaxation": {"space_group": "Im-3", "cell": {"a": 7.711}, "sites": [["Co", "8c", 0.25, 0.25, 0.25], ["P", "24g", 0, 0.1451, 0.349]]}}, "values": {"volume_Å3_per_atom": 14.21, "density_g_per_cm3": 4.44, "formation_energy_eV_per_atom": -0.511, "cohesive_energy_eV_per_atom": 4.23, "band_gap_eV": 0.0, "magnetic_order": "none"}, "measured": ["Measured at an unlisted temperature: a = 7.711 Å (Jeitschko et al., Zeitschrift für anorganische und allgemeine Chemie 626, 1112, 2000; COD 1526482). The relaxed volume is 0.8% smaller. In the measured cell, the relaxed fractional coordinates put every atom within 0.01 Å of its measured place."], "notes_on_the_results": {"notes": ["Relaxed CoP₃: space group Im-3, 16 atoms in the primitive cell, 14.21 Å³ per atom, 4.44 g/cm³", "Neighbours: Co has 6 P at 2.22 Å [CoP₆ octahedron, angles 84 to 96°]. P has 2 Co at 2.22 Å and 2 P at 2.24 and 2.34 Å. The shortest Co–Co distance is 3.85 Å.", "Formation energy: −0.511 eV per atom, from ferromagnetic fcc Co (space group Fm-3m, lower in r²SCAN than its usual form) and black P (space group Cmce; measured enthalpies usually start from red P or else from white P, which lies higher).", "Cohesive energy: 4.23 eV per atom, from free atoms. The elements' own are Co 4.73, P 3.39. The calculated values leave out spin–orbit coupling, which lowers the cohesive energy of this crystal by 0.02 eV per atom, to 4.21. That estimate has only the changes in the elements' own cohesive energies.", "Magnetism: no moments. No lower state came from starting with parallel spins.", "Band gap (r²SCAN): none, as the valence and conduction bands overlap, by at least 0.07 eV. The density of states at the Fermi level, averaged over about 0.1 eV, is under 0.02 per eV per atom."]}, "run_times": {"this_calculation": ["r²SCAN single point, 5 runs (16 atoms): from 7 s (8×8×8 k-mesh) to 40 s (6×6×6 k-mesh, spin-polarised, light settings) on 4 vCPUs, summing to 84 s.", "r²SCAN relaxation (16 atoms, 6×6×6 k-mesh, 4 steps): 15 s on 4 vCPUs (AMD EPYC 9R45).", "r²SCAN single point with band energies, 2 runs (16 atoms, 6×6×6 k-mesh): 9 s (bands at 14 k-points) and 73 s (bands at 57 k-points) on 4 vCPUs.", "r²SCAN single point with band energies (16 atoms, 6×6×6 k-mesh, bands at 213 k-points): 16 s on 16 vCPUs (Intel Xeon).", "Together these used 16 vCPU-minutes."]}}